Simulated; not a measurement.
{"formula": "Sr3SiO", "space_group": "Pnma", "property": "point defect", "of": {"defect": "O on Si's site"}, "method": {"name": "DD-RSH-CAM supercell at one k-point, with the atoms held where r²SCAN+rVV10 left them after a search in PBEsol, and corrected for its size", "program": "VASP 6.6.1, with our DFT code for the band gap and the permittivities, and pydefect 0.10.1 for the correction", "known_error": "This sort of defect wasn't checked systematically, but donors' levels deeper than 0.1 eV were 0.4 eV from measured ones on average, and anion vacancies' 0.2 eV."}, "notes": ["Those differ slightly, which adds to the error of any difference between the runs, and can by itself fail a check.", "Charges from +2 to 0 were calculated, in a supercell of 60 atoms whose images lie 10.0 Å apart. There, at one mean-value k-point, away from Γ, VASP relaxed nine defect structures with PBEsol, and then, with r²SCAN+rVV10, the best at each charge that the defect held. A relaxation stops, often at its first step in the second functional, once it is predicted to gain under 4 meV more in the first or 8 meV in the second, and that gain is counted. One that runs out of steps may have up to 50 meV left. The size correction (after Kumagai and Oba) uses a static permittivity of 24 to 28 by axis, from our DFT code's perturbation theory with r²SCAN. That functional gives this crystal a direct gap of only 0.50 eV, so the permittivity is a rough one, from a coarse k-mesh that avoids the points of high symmetry.", "Only the nearest neighbours are listed, so longer bonds may be left out.", "In our tests on nine oxides of Zn, Cd or main-group metals, DD-RSH-CAM's gap was always wider than the measured one, by 0.7 eV on average. So this gap may be too wide, and levels may lie nearer one edge or both than is given."], "caution": "Some of these results are doubtful; see the notes after them.", "values": {"host_band_gap_eV": 0.65, "stable_charges": [1, 0], "further_charges_may_be_stable": true, "transition_levels": [{"charges": "+1/0", "above_valence_band_eV": 0.3, "below_conduction_band_eV": 0.35}]}, "structure": {"cell": {"a": 7.099, "b": 10.046, "c": 7.103}, "sites": [["Sr", "4c", 0.0069, 0.25, 0.0559], ["Sr", "8d", 0.2237, 0.0289, 0.7234], ["Si", "4c", 0.4811, 0.25, -0.0042], ["O", "4a", 0, 0, 0]], "relaxed_in": "r²SCAN+rVV10", "starting_structure": "a measured one from the Crystallography Open Database"}, "ground_state": {"method": "r²SCAN+rVV10", "program": "our DFT code", "energy_above_hull_meV_per_atom": 0, "magnetic_order": "none"}, "notes_on_the_results": {"notes": ["VASP then ran DD-RSH-CAM on three of the defect's structures and on the perfect cell, with the atoms held. Those are the states that were stable in r²SCAN or might become so, and the hybrid hasn't tested any other charge. The valence-band top is the perfect cell's highest level, moved by r²SCAN's step from its k-point to the true top, and the gap of 0.6 eV is DD-RSH-CAM's by our DFT code. DD-RSH-CAM's share of exact exchange falls from 100% at short range to 9% at long range, which is the inverse of the crystal's electronic permittivity, and is half way between at 0.4 Å.", "As the Fermi level rises through the gap, the defect's charge goes from +1 to 0. (+1/0) lies 0.30 eV above the valence-band top and 0.35 eV below the conduction-band bottom. No negative state was found to be stable in the gap.", "Counting from the valence-band top, the study from r²SCAN+rVV10's energies, in HSE06's gap of 0.7 eV, has (+1/0) at 0.38 eV. That puts (+1/0) 0.32 eV below HSE06's conduction-band bottom.", "At a charge of +1, with one unpaired electron and 37% of the atoms' spin on one O and one Sr, it has 5 Sr at 2.41 to 2.59 Å, where Si had 9 Sr at 3.19 to 3.76 Å (of which 5 Sr are now 4.20 to 5.08 Å away), and lies 1.7 Å off the site. At a charge of 0, it has 5 Sr at 2.36 to 2.53 Å, where Si had 9 Sr at 3.19 to 3.76 Å (of which 5 Sr are now 4.19 to 5.12 Å away), and lies 1.8 Å off the site.", "No run was made at a negative charge, since the search stops where PBEsol shows no level of the defect's own for more electrons, so such a state isn't ruled out.", "The remaining notes are on the crystal's structure and ground state.", "In r²SCAN+rVV10, a gap as narrow as this crystal's is often half the real one, or less."]}, "run_times": {"this_property": ["Our DFT code, r²SCAN DFPT permittivity and Born charges with their ground state (20 atoms, 72 k-points, 576-point k-mesh for the density and further k-points of its own for the field's response): 4.7 min on 16 vCPUs (AMD EPYC).", "Our DFT code, RPA@r²SCAN dielectric matrix at one q-point with its ground state (20 atoms, 2 k-points, 2,113 empty bands, 100 eV screening cutoff): 88 s on 16 vCPUs (AMD EPYC).", "Our DFT code, DD-RSH-CAM single point (20 atoms, 32 k-points): 1.9 min on 32 vCPUs (AMD EPYC).", "Our DFT code, r²SCAN single point, 2 runs (20 atoms): 13 s (24 k-points) and 24 s (72 k-points) on 4 vCPUs (AMD EPYC).", "Our DFT code, r²SCAN single point with band energies (20 atoms, 54 k-points, bands at 74 k-points): 15 s on 16 vCPUs (AMD EPYC).", "Our DFT code, r²SCAN single point with band energies, 2 runs (20 atoms): 17 s (54 k-points, bands at 5 k-points) and 17 s (32 k-points, bands at 4 k-points) on 4 vCPUs (AMD EPYC).", "Our DFT code, HSE06 single point (20 atoms, 32 k-points): 62 s on 32 vCPUs (AMD EPYC).", "Our DFT code, r²SCAN DFPT permittivity and Born charges with their ground state (20 atoms, 3×3×3 k-mesh): 3.2 min on 16 vCPUs (AMD EPYC).", "Our DFT code, r²SCAN DFPT Γ-point phonons with their ground state (20 atoms, 3×3×3 k-mesh): 28 min on 16 vCPUs (AMD EPYC).", "pydefect, finite-size charge corrections, 8 runs: 2 to 3 s each on 4 vCPUs (AMD EPYC), summing to 20 s.", "Its runs, timed or not, include those on the perfect crystal, and the semilocal search for the defect's structures."]}}